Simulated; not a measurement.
{"material": "an amorphous solid of 80.0% TeO₂, 5.0% Li₂O, 15.0% Nb₂O₅ by moles", "nominal_atomic_percent": {"Li": 2.78, "Nb": 8.33, "O": 66.67, "Te": 22.22}, "how_its_cells_were_made": "The learned potential PET-MAD-S 1.6 cooled 6 melts of about 100 atoms (starting temperature 4000 to 4400 K) at 110 to 120 K/ps, with its pressure corrected to DFT's, to 45% of their starting temperature, and then to 300 K in a few ps. VASP, in r²SCAN+rVV10 without spin, then relaxed each glass's atoms and volume at 0 K. Springs kept the hot anions from pairing. So fast a quench leaves more disorder than a real glass has, and the composition may really crystallise or unmix.", "cell": "Number 3 of 6. One cell's values scatter about the glass's.", "atoms_in_the_cell": {"Li": 4, "Nb": 8, "O": 66, "Te": 22}, "structure": {"method": "A learned potential's quench, last relaxed in r²SCAN+rVV10 by our DFT code.", "cubic_cell_side_angstrom": 11.469, "positions_angstrom": {"Li": [[10.87, 7.87, 7.65], [2.99, 5.81, 3.34], [0.38, 5.72, 9.15], [9.67, 11.41, 3.63]], "Nb": [[6.0, 7.2, 1.85], [9.1, 3.73, 9.92], [9.55, 10.2, 10.8], [6.89, 0.75, 10.43], [1.33, 9.29, 9.95], [0.92, 6.42, 5.55], [3.35, 0.13, 1.91], [6.37, 5.76, 5.2]], "O": [[7.92, 7.0, 1.52], [2.8, 4.1, 0.22], [3.57, 3.76, 3.23], [7.65, 5.04, 10.86], [5.06, 0.09, 2.93], [2.37, 7.55, 6.59], [2.58, 1.01, 3.56], [2.6, 10.77, 5.82], [9.85, 5.31, 9.47], [9.02, 7.73, 7.68], [0.56, 2.67, 4.06], [9.51, 8.27, 11.08], [10.2, 3.34, 6.37], [8.47, 10.11, 6.2], [10.37, 2.45, 9.28], [1.46, 11.29, 1.32], [9.3, 1.54, 2.41], [4.13, 7.3, 2.7], [7.53, 7.56, 5.1], [3.23, 8.5, 10.18], [6.77, 0.87, 0.97], [8.94, 9.12, 3.71], [4.94, 1.18, 6.31], [3.65, 4.33, 7.34], [5.25, 4.11, 5.29], [6.82, 5.99, 7.25], [5.35, 5.72, 0.77], [2.54, 5.55, 9.58], [6.34, 8.78, 2.9], [7.58, 10.37, 10.57], [2.54, 1.45, 7.73], [4.81, 6.83, 5.69], [11.35, 10.54, 10.24], [8.18, 3.77, 8.11], [9.22, 0.7, 11.09], [7.7, 11.2, 3.51], [0.38, 5.88, 11.21], [2.82, 9.78, 2.83], [3.48, 1.83, 1.22], [1.91, 7.55, 4.04], [0.23, 6.13, 7.15], [10.34, 10.42, 1.19], [5.15, 4.57, 9.69], [1.14, 8.77, 0.38], [2.45, 5.16, 5.16], [6.32, 5.92, 3.36], [9.95, 1.24, 5.04], [7.37, 2.59, 10.25], [9.69, 3.36, 0.35], [4.62, 8.98, 7.45], [2.09, 10.5, 8.65], [1.72, 5.28, 2.07], [1.22, 3.5, 8.62], [5.57, 8.29, 0.28], [10.48, 7.38, 2.14], [0.55, 7.98, 9.11], [9.44, 10.13, 8.78], [5.15, 0.73, 10.17], [3.99, 10.51, 0.44], [7.08, 0.66, 8.34], [0.19, 11.04, 3.8], [10.91, 7.76, 5.05], [7.56, 1.97, 5.96], [8.1, 4.88, 5.37], [11.43, 1.04, 7.29], [11.19, 5.15, 4.6]], "Te": [[0.55, 9.72, 1.96], [2.15, 6.0, 0.23], [4.79, 9.48, 10.56], [9.59, 6.65, 0.58], [8.02, 9.3, 7.85], [6.65, 1.12, 2.81], [6.25, 2.07, 7.32], [3.46, 11.24, 7.45], [3.44, 3.58, 5.45], [8.64, 5.44, 7.24], [0.77, 1.66, 8.87], [9.47, 7.28, 3.93], [3.5, 8.53, 4.04], [6.04, 4.18, 11.3], [9.46, 1.55, 6.82], [7.16, 9.47, 4.54], [2.23, 3.33, 1.96], [10.34, 3.41, 4.42], [1.23, 0.7, 4.84], [4.01, 7.24, 7.43], [10.31, 1.64, 0.89], [3.23, 3.84, 9.15]]}}, "density": {"method": "The volume that VASP's r²SCAN+rVV10 gave after the learned potential's quench.", "known_error": "It was 4% from the measured density (root mean square) in 45 oxide glasses and dense films.", "g_per_cm3": 5.1}, "thermal_conductivity": {"method": "Calculated by the harmonic theory of Allen and Feldman, in r²SCAN+rVV10 without spin, by our plane-wave PAW DFT code. That relaxed the cell's atoms again at its volume, to 0.003 eV/Å, and found its force constants by perturbation theory, at 500 eV and Γ. They were interpolated to 4×4×4 wavevectors, with the long-ranged forces of the Born charges. A mode's diffusivity sums its couplings to the others by the heat flux, and we gave that sum's delta function a Gaussian's standard deviation of 0.99 meV, which is four spacings of the lower half of the modes. The modes have Bose–Einstein statistics, and the structure is frozen at every temperature. Anharmonicity, the long free paths of sound waves, any electrons' heat and a film's interfaces are left out.", "known_error": "It usually reads low, and it failed its check on films. For about 55 bulk oxide glasses at room temperature, it gave a median 0.8 of the measured value, and 0.65 to 1.1 for eight in ten. About a quarter of those were measured as diffusivities, which we multiplied by our own heat capacities. For 19 oxide and nitride films the median was 0.8 too, but that range was 0.5 to 1.6, and it predicted the changes between one laboratory's films no better than assuming none. In–Zn and In–Ga–Zn oxides read 0.45 to 0.75, and no oxide of Hf or Zr could be checked. Other temperatures are nearly unchecked, and the cold values can be much lower still, as Si₃N₄'s was at 100 K.", "at_300_k_w_per_m_k": 0.584, "along_x_y_and_z_at_300_k_w_per_m_k": [0.601, 0.533, 0.618], "by_temperature_w_per_m_k": {"100 K": 0.325, "150 K": 0.427, "200 K": 0.498, "250 K": 0.548, "300 K": 0.584, "400 K": 0.629, "500 K": 0.655, "600 K": 0.671}}, "dielectric_response": {"method": "Perturbation theory in r²SCAN+rVV10 by our DFT code, on a shifted 2×2×2 mesh, with the ions' part from the harmonic modes at Γ. One soft mode can dominate that part in a cell.", "known_error": "These weren't themselves checked against measurements. In 356 oxide cells both constants were a median 2% above those of a method in VASP, whose static constant erred by about 25% against measured oxides. That one was 1.6 to 1.8 times too high for five of nine films with much La or Zr, and only 0.4 to 0.6 of the four highest measured constants, those of Nb₂O₅, SrTa₂O₆, LaLuO₃ and a bismuth borate.", "electronic_dielectric_constant": 4.53, "static_dielectric_constant": 27.0, "mean_born_charges_e": {"Li": 1.22, "Nb": 6.52, "O": -2.32, "Te": 4.36}}, "run_times": ["r²SCAN+rVV10 relaxation, perturbation theory with a field and Allen–Feldman sums in our DFT code (100 atoms): 727 s on 16 vCPUs (AMD EPYC)."]}